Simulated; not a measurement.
{"formula": "ZnAs", "space_group": "Pbca", "property": "an insulator's optical gap, which is its quasiparticle gap less the exciton's binding", "method": {"name": "G₀W₀ with the Wannier–Mott model, starting from the crystal as relaxed in r²SCAN", "program": "dft", "as_run": ["Optical gap by G₀W₀, with the Wannier–Mott model in place of the Bethe–Salpeter equation, in the DFT code, from r²SCAN's states on its structure from r²SCAN. Spin–orbit coupling, phonons and the ions' screening are left out."], "by_quantity": ["optical gap: G₀W₀ and the Wannier–Mott model, for the lowest exciton, which may be dark or indirect; estimated for the indirect exciton, with the direct one at 1.32 eV, and with the binding by the Wannier–Mott model"], "in_general": "The lowest singlet exciton's binding energy is taken off G₀W₀'s gap from r²SCAN, which copper can make 1 eV too low. Spin–orbit coupling, phonons and the ions' screening are left out. The result missed 45 measured optical gaps above 3 eV by 0.4 eV on average, against HSE06's 0.8. It was 0.3 eV too high in d⁰ and f⁰ oxides under 5 eV, probably partly because our basis is incomplete, and averaged 0.3 too low above 5 eV. The DFT code calculates the quasiparticle levels and solves the equation. Our own scripts extrapolate both in k-points and basis, subtract the binding from the gap, and use the Wannier–Mott formula for an exciton that is too wide.", "caveats": ["No parameter was fitted to measurement, but r²SCAN is G₀W₀'s usual start here because it came nearest to measured gaps in tests, which may have included this crystal."]}, "notes": ["Optical gap by G₀W₀, with the Wannier–Mott model in place of the Bethe–Salpeter equation, in the DFT code, from r²SCAN's states on its structure from r²SCAN. Spin–orbit coupling, phonons and the ions' screening are left out."], "values": {"optical_gap_by_G₀W₀_and_the_Wannier–Mott_model_in_eV": "0.87 (estimated for the indirect exciton, with the direct one at 1.32 eV, and with the binding by the Wannier–Mott model)", "energy_of_the_lowest_direct_exciton_by_G₀W₀_and_the_Wannier–Mott_model_in_eV": 1.32, "excess_of_the_least_direct_gap_over_the_band_gap_by_G₀W₀_before_the_exciton_in_eV": 0.44, "binding_energy_of_the_exciton_that_the_optical_gap_counts_in_eV": "0.01 (by the Wannier–Mott model)", "band_gap_by_G₀W₀_before_the_exciton_in_eV": 0.88, "is_found_to_have_a_dark_or_weak_lowest_exciton_with_no_bright_line_within_0.4_eV_(counted_as_no_if_its_brightness_isn't_calculated)": false}, "structure": {"cell": {"a": 5.676, "b": 7.24, "c": 7.563}, "sites": [["Zn", "8c", 0.0361, 0.1149, 0.1333], ["As", "8c", 0.1367, 0.5738, 0.8991]], "relaxed_in": "r²SCAN", "starting_structure": "a measured one from the Crystallography Open Database"}, "notes_on_the_results": {"notes": ["Band gap by G₀W₀: 0.88 eV, indirect, from a point near k = (0.45, 0, 0) to a point near k = (0.28, 0.24, 0.12). At their nearest, the two edges' k-points lie 0.30 Å⁻¹ apart. The least direct gap is 1.33 eV, at a point near k = (0.47, 0, 0). Here k is in the reciprocal axes of the conventional cell.", "The bands' curvature at r²SCAN's least direct gap suggests an exciton with a radius of 83 Å, too wide for the equation's k-meshes, so the equation wasn't tried. The Wannier–Mott model stands in, with r²SCAN's masses and an electronic permittivity of 16.55 by perturbation theory. It gives a binding energy of 0.01 eV. The exciton's brightness isn't calculated.", "Optical gap: 0.87 eV, with a numerical error of about 0.08 eV. That is an estimate of the indirect exciton's energy. Only the direct exciton is calculated, which lies at 1.32 eV, and the indirect one is taken to be bound as strongly. Light makes an indirect exciton only with a phonon, so absorption begins weakly."], "on_the_method": {"caveats": ["The bands' curvature at r²SCAN's least direct gap suggests an exciton with a radius of 83 Å, too wide for the equation's k-meshes, so the equation wasn't tried. The Wannier–Mott model stands in, with r²SCAN's masses and an electronic permittivity of 16.55 by perturbation theory. It gives a binding energy of 0.01 eV.", "Optical gap: 0.87 eV, with a numerical error of about 0.08 eV. That is an estimate of the indirect exciton's energy."], "uncertainty_of_the_calculation": {"optical gap": "0.08 eV"}}}, "run_times": {"this_calculation": ["G₀W₀@r²SCAN quasiparticle energies with their ground state, 4 runs (16 atoms): from 8 s (2 k-points, 814 bands, 100 eV screening cutoff) to 30 s (2 k-points, 1,636 bands, 165 eV screening cutoff) on 4 vCPUs (AMD EPYC), summing to 71 s.", "G₀W₀@r²SCAN quasiparticle energies with their ground state, 2 runs (16 atoms): 30 s (16 k-points, 814 bands, 100 eV screening cutoff) and 45 s (2 k-points, 3,099 bands, 260 eV screening cutoff) on 16 vCPUs (AMD EPYC).", "r²SCAN single point with band energies, 2 runs (16 atoms): 8 s (72 k-points, bands at 2 k-points) and 10 s (120 k-points, bands at 1 k-point) on 4 vCPUs (AMD EPYC).", "r²SCAN single point with band energies (16 atoms, 120 k-points, bands at 53 k-points): 8 s on 16 vCPUs (AMD EPYC).", "r²SCAN DFPT permittivity and Born charges with their ground state (16 atoms, 160 k-points, 2,016-point k-mesh for the field's response in a reduced basis): 17 min on 16 vCPUs (AMD EPYC).", "Together these used 5.0 vCPU-hours."]}}